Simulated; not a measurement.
{"formula": "SrTiO3", "space_group": "Pm-3m", "property": "the optical frequencies, with the atoms that move in each", "method": {"name": "lattice dynamics at Γ, starting from the crystal as relaxed in PBE0", "program": "our DFT code", "run_in": "PBE0", "as_run": ["Our DFT code calculated the vibrations at Γ by perturbation theory in PBE0, for the relaxed crystal."], "in_general": "The harmonic frequencies at the zone centre of the primitive cell are calculated in the ground state's own method and magnetic order, for a metal or an insulator. They leave out the longitudinal shift, anharmonicity and the rest of the zone, so they can't show that a crystal is stable. Against 15 or more crystals' measurements, r²SCAN's and HSE06's highest frequency was typically 2 or 3% off, more if soft. Our DFT code gives the force constants, or VASP the forces on displaced atoms, from which our own scripts take them. The scripts impose the crystal's symmetry and the acoustic sum rule, and find the modes."}, "notes": ["Our DFT code calculated the vibrations at Γ by perturbation theory in PBE0, for the relaxed crystal."], "caution": "Some of these results are doubtful; see the notes after them.", "structure": {"cell": {"a": 3.894}, "sites": [["Sr", "1a", 0, 0, 0], ["Ti", "1b", 0.5, 0.5, 0.5], ["O", "3c", 0, 0.5, 0.5]], "relaxed_in": "PBE0", "starting_structure": "a measured one from the Crystallography Open Database"}, "values": {"lowest_optical_vibration_at_Γ_in_cm⁻¹": -112, "highest_vibration_at_Γ_without_the_longitudinal_shift_in_cm⁻¹": 537}, "notes_on_the_results": {"notes": ["Optical vibrations at Γ in cm⁻¹, each with the element that has the largest share of its kinetic energy: 112i (×3, 65% O), 159 (×3, 49% Sr), 257 (×3, 100% O), 537 (×3, 99% O). In a polar crystal these are the transverse frequencies.", "An imaginary frequency means that in PBE0 the crystal would distort along that vibration. Moving the atoms along the vibration at 112i cm⁻¹ would lower the space group to P4mm, R3m or Amm2, or further, depending on how its components are combined.", "With an imaginary vibration, no element's frequency in step with its copies is given, nor the root mean square of all."], "on_the_method": {"caveats": ["An imaginary frequency means that in PBE0 the crystal would distort along that vibration."]}}, "run_times": {"this_calculation": ["Our DFT code, PBE0 DFPT Γ-point phonons with their ground state (5 atoms, 256 k-points): 1.8 min on 16 vCPUs (Intel Xeon)."]}}